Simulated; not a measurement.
{"formula": "Ba2PdIrO6", "space_group": "C2/m", "property": "magnetic ground state among collinear orders", "method": {"name": "r²SCAN", "program": "The DFT code, and the DFT code for spin–orbit coupling, in r²SCAN's locally collinear form", "known_error": "On insulators without a U in our tests, it told rightly whether a magnet has a net moment or is an antiferromagnet in 124 of 135, missed measured ordered moments by 0.4 μB on average, and gave an order to 9 of 22 that really have none. Its competing phases and elements may have used any of our builds. Put on one zero, their energies agreed within 0.13 meV per atom in nine of ten, but about one magnetic run in fifty ended in another state."}, "notes": ["The moments are spins alone, and a site's is that within a sphere whose radius is about 0.4 of its atom's shortest bond. That holds only a third to three quarters of a 4d or 5d ion's spin.", "A label such as O2 counts that element's sites, in the structure's order.", "The values with spin–orbit coupling rest on a further run, with no atom moved and the spins started along c. All the others leave it out.", "The magnetic orders were compared without spin–orbit coupling, which is strong on Ir, and can change which is lowest."], "caution": "Some of these results are doubtful; see the notes after them.", "structure": {"cell": {"a": 9.988, "b": 5.729, "c": 5.319, "beta": 99.67}, "sites": [["Ba", "4i", 0.333, 0, 0.2556], ["Pd", "2a", 0, 0, 0], ["Ir", "2c", 0, 0, 0.5], ["O", "4i", 0.1547, 0, 0.7958], ["O", "8j", 0.079, 0.2303, 0.281]], "relaxed_in": "r²SCAN", "starting_structure": "a calculated one from the Alexandria database"}, "values": {"magnetic_order": "antiferromagnetic", "kind_of_order_is_decided_in_this_method": false, "net_moment_μB_per_formula_unit": 0.0, "site_moments_μB": {"Ir": [0.51, -0.51], "O2": [0.06, -0.06], "O1": [0.05, -0.05]}, "with_spin_orbit": {"sizes_of_spin_moments_μB": {"Ir": 0.14}}, "without_it_on_the_same_k_points": {"sizes_of_spin_moments_μB": {"Ir": 0.52}}, "list_of_orders_from_another_structure_or_filling": [{"order": "the ground state's order (spins opposed in all of the Ir–Ir pairs at 5.27 Å and 2/3 at 5.71 Å)", "energy_meV_per_magnetic_atom": -4.9}, {"order": "spins opposed in all of the Ir–Ir pairs at 5.27 Å and none at 5.71 Å", "energy_meV_per_magnetic_atom": -3.5}, {"order": "spins opposed in none of the Ir–Ir pairs at 5.27 Å and 2/3 at 5.71 Å", "energy_meV_per_magnetic_atom": -0.9}, {"order": "parallel spins", "energy_meV_per_magnetic_atom": 0}]}, "ground_state": {"method": "r²SCAN", "program": "The DFT code, and the DFT code for spin–orbit coupling, in r²SCAN's locally collinear form", "energy_above_hull_meV_per_atom": 72}, "notes_on_the_results": {"notes": ["By their coarse meshes of k-points, the list's energies can be several meV off.", "The runs in the list of orders had another structure, spin state or filling of the orbitals than the ground state, so their energies don't measure the coupling of its spins.", "The crystal's relaxation began in space group P-3m1 with 10 atoms in the primitive cell, and didn't keep that symmetry.", "The magnetic order is undecided, since the lowest states are too close to rank with confidence. One of them has a net moment of 1.0 μB per formula unit, and the values are for another. Spins are opposed in all of the Ir–Ir pairs at 5.32 Å and in none at 5.73 Å.", "This is the lowest state found from seven collinear starts. The list's distances and energies, per Ir, are from rougher runs with fewer k-points, on the structure to which parallel spins first relaxed. With the two compared states relaxed and with the full k-points, this state lies 0.4 meV per Ir below parallel spins. The list leaves out the state without moments, which lies at +203.", "Parallel spins gain 74 meV per Ir by a distortion that changes the crystal's symmetry, to which an opposed order led, and the comparison allows for that.", "Without a U, the gap in r²SCAN of a compound with moments on an open d shell can be several times too narrow.", "The two runs' gaps are 0.35 eV with the coupling and 0.32 eV without it. The gap with the coupling is given as it stands, so its difference from the ground state's own gap includes the change of PAW data.", "With spin–orbit coupling, Ir's spin density can point many ways within each atom, and r²SCAN has no unique form for that. The run with it takes the locally collinear form, which follows the spin's direction at each point. The gap and Ir's spin can depend strongly on that choice, and on the code. The projected form, which is the DFT code's default and takes only the spin along one axis, tends to give narrower gaps, and the multicollinear form wider ones. None is known to be the most accurate.", "The integral of the spin density's size, whatever its direction, is 1.05 μB per formula unit with the coupling and 1.18 without it."]}}